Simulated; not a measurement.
{"property": "capture of carriers at a defect's level", "host": "α-quartz SiO₂", "formula": "SiO2", "space_group": "P3_221", "defect": "Zr on a site of Si next to a vacancy of O", "symbol": "Zr_Si–v_O", "level": "(+2/+1)", "method": "Every value is calculated by DFT, and not measured, in our plane-wave PAW DFT code. Each is under its method's name: the screened hybrid HSE06; DD-r²SCAN, which is r²SCAN with a share of 1/ε∞ = 0.417 of unscreened exact exchange; the middle-range hybrid HISS; or plain r²SCAN, whose gap is too narrow. The cell has 144 sites, on r²SCAN's lattice, with one mean-value k-point and smooth cutoffs centred on 510 eV (HSE06 and HISS) and 540 eV (DD-r²SCAN and r²SCAN). Each charge's start came from a search of many sites, shapes and spins in r²SCAN and HSE06, on an earlier build. HSE06 relaxed those starts. To find two states that a downhill path joins, one charge's structure is then given the other charge and relaxed. Each method relaxed both states at those spins, and followed each along the line through the minima, with closed shells kept unpolarised. Lower electronic states were searched for at both minima's structures, and not at the other points. The points take a looser SCF tolerance than the default, which moved a test's energy by under 0.2 meV. Where the carrier leaves its orbital on the defect, the difference of the two curves is extended as a straight line. Levels have Kumagai and Oba's correction (Phys. Rev. B 89, 195205), and count from that method's own band edges. The ions beyond the cell are added, as a second vibration that a point charge displaces, to the relaxation energies, Huang–Rhys factors, light, barriers and cross-sections. Cross-sections follow Alkauskas, Yan and Van de Walle (Phys. Rev. B 90, 075202), on each method's anharmonic curves. All take HSE06's electron–phonon coupling with the bands within 26 meV of the edge, uncorrected for the cell's charge, and a point charge's Sommerfeld factor at HSE06's harmonic mean mass. That analysis is by our own code. There is no spin–orbit coupling, dispersion term, vibrational entropy or narrowing of the gap by vibrations.", "lab_check": {"result": "This kind missed most of the marks that were set before it was compared with measurements. Only its levels passed. The figures are HSE06's, mostly for Si, Ge and GaN, and no gate oxide or silicon nitride was checked.", "levels": "Passed in HSE06 and DD-r²SCAN, and missed in the other two. 55 of 57 were found, and missed by 0.13 eV on average (10% of the gap), and by up to 0.67. DD-r²SCAN's missed by 0.13, HISS's by 0.18 and r²SCAN's by 0.28. Differences within a host missed by 0.14 eV, which is 90% of their mean size, though those over 0.2 eV had the right sign in 93% of pairs. The only three in oxides (Ga₂O₃ and ZnO) were all about 0.4 eV too shallow (34 to 71% of their depth). HSE06's gaps of GaN and AlN are 8% too narrow, and the other hybrids' 5 to 16% too wide. Oxides' gaps may be further off.", "relaxation_energies": "Missed. 20 were too large by 0.17 eV on average (53% of the measured mean), as an offset and not a factor, and the other hybrids' were larger still. In GaN about 0.07 eV of that comes from how the measured ones are defined. Changes within a host were good to 28%, and those over 0.1 eV had the right sign in 96% of pairs. Ten phonon energies were 37% too low, largely as they leave out the ions beyond the cell.", "light": "Missed. All 16 energies were too low, by 0.45 eV on average (17%; DD-r²SCAN's missed by 12% and HISS's by 11%) and by up to 1.3 in ZnO, though changes over 0.2 eV within a host all had the right sign. Ten widths in GaN were within 11% on average, but their order was unreliable.", "cross_sections": "Missed badly. 30 of 44 got a value. The 16 that release under three times their relaxation energy were off by a median factor of 10, and by up to 10⁵. The other 14 were off by a median factor of about 6,000, and by up to 10¹⁰ or more, nearly all too low, as were all 7 at attractive centres.", "barriers": "Missed. The cross-sections' own had a value for only 11, which missed by 0.02 eV on average, or as much as their size. Of the 16 classical barriers on the curves, 8 were under 0.1 eV, and the rest were 0.12 to 2.3 eV. So a high barrier or a small cross-section here doesn't show that the real capture is slow."}, "known_error": "A random sample, of 69 levels of 25 defects, was repeated in HSE06 in a cell about twice as large, at one k-point. In gaps over 2 eV the levels moved by 0.3% of the gap on average, the relaxation energies by 1.5% of their mean and the barriers by 5% of theirs. In narrower gaps those were 1.3%, 7% and 27%, the last mostly in a few cases. Cross-sections typically moved under twofold, but at worst by over 10⁵ (in Ge). By the later, fuller set of those repeats, about one in nine distances between the minima, and one in seven Huang–Rhys factors, moved by 10% or more. Searching 26 crossings in all coordinates changed their barriers by about 20% of their mean, and lowered 5 by over 0.1 eV. In a small cell, VASP's HSE06 repeated 172 sums of the two relaxation energies to 0.3% of their mean in the wider gaps, and to 0.5% in the narrower. In one more it ended in another electronic state, and was 55% higher. A barrier that rests on an extended curve is rough. Searching 61 defects again, with three times the random moves, found a lower state at 7 of their 183 stable charges (4%).", "definitions": "Q is the mass-weighted distance along the straight line from the higher charge's minimum (x = 0) to the lower's (x = 1). A charge's relaxation energy is its energy at the other's structure above its own minimum. Its phonon energy is from the cell's curvature along Q about that minimum, and its Huang–Rhys factor counts the phonons in its relaxation. A barrier on the curves is the least classical energy at which the two states meet, with the carrier at its band's edge. Tunnelling or a crossing off the line can make a real activation energy far lower, and a repulsive centre's field adds to it. Marcus's is (released − λ)²/4λ, for the mean relaxation energy λ, where the two are within twofold. A capture is inverted if it releases more than the final charge's relaxation energy. Light's energies are vertical ones, between the level and that band's edge. They're given where they lie in the gap and both charges keep the carrier on the defect, and don't show that it glows. A width is at half height, for a Gaussian. It takes one vibration along the line for all those in the cell, and so is narrower than they would give wherever soft and stiff ones both take part. A cross-section is for direct capture by many phonons alone, into one final structure, and is the coefficient over √(3kT/m), with the density-of-states mass. It leaves out capture through excited or hydrogen-like states, other vibrations, Auger capture and light, so a real one can be far larger. The carrier is taken to be in its band, though many oxides trap holes by themselves. A host's atom between the sites, with an empty site beside it, has sometimes just swung aside by about 1 Å, with its bonds whole. A small v is a vacancy.", "notes_with_values_in_HSE06_unless_they_name_another_method": ["Some of these results are doubtful; see the notes after them."], "band_gap_eV": {"HSE06": 7.82, "DD-r²SCAN": 10.58, "HISS": 8.97, "r²SCAN": 6.61}, "level_above_valence_band_eV": {"HSE06": 4.57, "DD-r²SCAN": 6.15, "HISS": 5.24, "r²SCAN": 3.68}, "distance_between_the_minima_u½Å": {"HSE06": 17.26, "DD-r²SCAN": 17.79, "HISS": 17.7, "r²SCAN": 17.45}, "longest_move_of_an_atom_Å": {"HSE06": 1.73, "DD-r²SCAN": 1.77, "HISS": 1.76, "r²SCAN": 1.75}, "part_of_each_relaxation_energy_from_ions_beyond_the_cell_eV": 0.33, "states": [{"charge": 2, "net_spin_μB": 0, "structure_in_HSE06": "One Si lies between the sites, with 4 O at 1.58 to 1.84 Å. One Zr lies between the sites, with 6 O at 1.88 to 2.66 Å. A 2-fold site of O is empty, 3.02 Å from the Si and 3.09 Å from the Zr. A 4-fold site of Si is empty, 4.44 Å from the Si and 1.49 Å from the Zr. A 4-fold site of Si is empty, 1.41 Å from the Si and 4.44 Å from the Zr. Those two atoms are 5.76 Å apart.", "relaxation_energy_eV": {"HSE06": 1.26, "DD-r²SCAN": 1.38, "HISS": 1.34, "r²SCAN": 1.26}, "phonon_energy_meV": {"HSE06": 25, "DD-r²SCAN": 25, "HISS": 25, "r²SCAN": 25}, "Huang_Rhys_factor": {"HSE06": 40.0, "DD-r²SCAN": 45.0, "HISS": 43.0, "r²SCAN": 39.0}}, {"charge": 1, "net_spin_μB": 1, "structure_in_HSE06": "One Si lies between the sites, with 4 O at 1.58 to 1.83 Å. One Zr lies 0.31 Å from a 4-fold site of Si, with 3 O at 1.92 to 1.93 Å. A 2-fold site of O is empty, 3.02 Å from the Si and 1.37 Å from the Zr. A 4-fold site of Si is empty, 1.41 Å from the Si and 2.86 Å from the Zr. The two empty sites are 1.62 Å apart. Those two atoms are 4.26 Å apart.", "relaxation_energy_eV": {"HSE06": 1.89, "DD-r²SCAN": 2.05, "HISS": 1.98, "r²SCAN": 1.83}, "phonon_energy_meV": {"HSE06": 24, "DD-r²SCAN": 24, "HISS": 24, "r²SCAN": 24}, "Huang_Rhys_factor": {"HSE06": 67.0, "DD-r²SCAN": 75.0, "HISS": 72.0, "r²SCAN": 64.0}}], "electron_capture": {"reaction": "Zr_Si–v_O(+2) + e⁻ → Zr_Si–v_O(+1)", "centre": "attractive", "energy_released_eV": {"HSE06": 3.25, "DD-r²SCAN": 4.44, "HISS": 3.73, "r²SCAN": 2.92}, "barrier_on_the_curves_eV": {"HSE06": "not found, as the level stops moving", "DD-r²SCAN": "not found, as the level stops moving", "HISS": "not found, as the level stops moving", "r²SCAN": "not found, as the level stops moving"}, "Marcus's_barrier_eV": {"HSE06": 0.44, "DD-r²SCAN": 1.08, "HISS": 0.64, "r²SCAN": 0.31}, "emitted_light_eV": {"HSE06": 1.36, "DD-r²SCAN": 2.39, "HISS": 1.75, "r²SCAN": 1.1}, "absorbed_light_that_frees_the_carrier_eV": {"HSE06": 4.51, "DD-r²SCAN": 5.82, "HISS": 5.07, "r²SCAN": 4.19}, "no_cross_section": "The curves give none."}, "hole_capture": {"reaction": "Zr_Si–v_O(+1) + h⁺ → Zr_Si–v_O(+2)", "centre": "repulsive", "energy_released_eV": {"HSE06": 4.57, "DD-r²SCAN": 6.15, "HISS": 5.24, "r²SCAN": 3.68}, "barrier_on_the_curves_eV": {"HSE06": "over 2.5", "DD-r²SCAN": "over 2.5", "HISS": "over 2.5", "r²SCAN": "over 2.5"}, "Marcus's_barrier_eV": {"HSE06": 1.42, "DD-r²SCAN": "over 2.5", "HISS": 1.93, "r²SCAN": 0.74}, "emitted_light_eV": {"HSE06": 3.31, "DD-r²SCAN": 4.76, "HISS": 3.9, "r²SCAN": 2.42}, "its_width_at_0_K_eV": {"HSE06": 0.48, "DD-r²SCAN": 0.49, "HISS": 0.49, "r²SCAN": 0.48}, "absorbed_light_that_frees_the_carrier_eV": {"HSE06": 6.46, "DD-r²SCAN": 8.19, "HISS": 7.22, "r²SCAN": 5.51}, "doubts_on_the_cross_section": "In HSE06 the capture releases over three times its relaxation energy, where one vibration gives far too little, and other routes usually take over. A point charge overstates the repulsion of so heavy or weakly screened a carrier.", "direct_multiphonon_cross_section_at_300_K_cm²": {"HSE06": "under 1e-24", "DD-r²SCAN": "under 1e-24", "HISS": "under 1e-24", "r²SCAN": "under 1e-24"}, "in_HSE06": {"coupling_eV_per_u½Å": 0.026, "coupling_taken_at": "Zr_Si–v_O(+1)", "Sommerfeld_factor_at_300_K": 4.2e-10}}, "agreement_between_methods": {"the_level_lies": {"in the gap's upper half": "HSE06, DD-r²SCAN, HISS and r²SCAN"}, "the_electron's_capture_is": {"inverted": "HSE06, DD-r²SCAN, HISS and r²SCAN"}, "the_hole's_capture_is": {"inverted": "HSE06, DD-r²SCAN, HISS and r²SCAN"}, "range_of_λ_among_the_hybrids_as_percent_of_its_mean": 8}, "atoms_in_HSE06": {"orbital_that_takes_the_carrier": "By Löwdin's projections at x = 0.5 and one k-point, which can make like atoms differ, it has 87% on Zr1 (mostly d), and 0% on the half of the atoms that is furthest from the defect.", "bonds_and_near_distances_that_change_most_Å_from_+2_to_+1": ["O10–Zr1 2.655 → 4.457", "Si1–Zr1 5.756 → 4.261", "O9–Zr1 2.503 → 3.835", "O8–Zr1 2.359 → 3.623", "O8–Si2 1.688 → 1.621", "Si4–O10 1.666 → 1.606", "Si3–O9 1.684 → 1.626"], "shortest_distances_between_a_vacancy's_neighbours_Å": ["Si–Zr 5.76 → 4.26 (3.06 in the perfect crystal)"], "columns": "atom | place at x = 0, in Å from the defect's middle | move to x = 1, in Å | moments at x = 0 and 1, in μB | Bader charges likewise", "nearest_atoms": ["Si1 | -1.52 1.71 -1.78 | 0.01 -0.04 0.01 | 0.00 0.03 | 3.32 3.32", "Zr1 | 1.06 -2.31 1.43 | -0.19 1.61 -0.59 | 0.00 0.77 | 2.68 2.12", "O1 | -1.89 0.18 -1.90 | 0.01 -0.05 0.07 | 0.00 0.01 | -1.66 -1.67", "O2 | -1.93 2.32 -0.39 | 0.04 0.00 0.00 | 0.00 0.01 | -1.67 -1.68", "O3 | 0.01 1.93 -2.18 | -0.01 -0.07 -0.06 | 0.00 0.01 | -1.66 -1.68", "O4 | 2.38 -0.90 1.61 | 0.19 0.28 0.13 | 0.00 0.01 | -1.45 -1.50", "O5 | -2.43 2.71 -3.02 | 0.00 -0.05 0.02 | 0.00 0.00 | -1.69 -1.70", "O6 | -0.42 -1.45 2.19 | 0.10 0.08 -0.02 | 0.00 0.01 | -1.46 -1.50", "O7 | 0.82 -2.17 -0.48 | 0.12 0.18 -0.12 | 0.00 0.01 | -1.43 -1.50", "O8 | 2.54 -3.79 0.33 | 0.16 0.00 -0.03 | 0.00 0.00 | -1.66 -1.68", "O9 | 2.63 -2.68 3.34 | 0.16 -0.05 0.12 | 0.00 0.00 | -1.66 -1.67", "O10 | -0.18 -4.65 1.61 | -0.07 -0.30 -0.03 | 0.00 0.00 | -1.67 -1.67", "Si2 | 1.84 -3.24 -1.11 | 0.04 0.01 0.13 | 0.00 0.00 | 3.33 3.34", "Si3 | 3.40 -1.28 2.80 | 0.04 -0.07 0.08 | 0.00 0.00 | 3.33 3.34", "Si4 | -1.64 -5.05 0.93 | -0.04 -0.16 -0.01 | 0.00 0.00 | 3.35 3.35"]}, "curves_in_HSE06": {"columns": "x | Q in u½Å | the cell's energy in eV above its own minimum, of Zr_Si–v_O(+2) | of Zr_Si–v_O(+1). Brackets mark a point that the curve leaves out, as one charge's electrons are changing their state there or before it, and a dash one that wasn't obtained.", "points": ["-0.32 | -5.48 | 2.600 | (3.492)", "-0.23 | -4.03 | 1.399 | 2.457", "-0.15 | -2.66 | 0.604 | 1.856", "-0.08 | -1.37 | 0.159 | 1.588", "0.00 | 0.00 | 0.000 | 1.561", "0.10 | 1.73 | 0.229 | 1.804", "0.20 | 3.45 | 0.829 | 2.216", "0.30 | 5.18 | 1.601 | 2.632", "0.40 | 6.90 | 2.281 | 2.879", "0.50 | 8.63 | 2.620 | 2.803", "0.60 | 10.36 | 2.501 | 2.345", "0.70 | 12.08 | 2.013 | 1.609", "0.80 | 13.81 | 1.406 | 0.820", "0.90 | 15.54 | 0.972 | 0.223", "1.00 | 17.26 | 0.930 | 0.000", "1.08 | 18.65 | 1.258 | 0.153", "1.16 | 20.02 | 1.900 | 0.595", "1.25 | 21.51 | 2.929 | 1.381", "1.34 | 23.19 | 4.400 | 2.563"]}, "host_crystal": {"primitive_cell_Å": ["4.9192 0.0000 0.0000", "-2.4596 4.2602 0.0000", "0.0000 0.0000 5.4160"], "supercell_matrix": [[-2, 1, 0], [-2, -3, 0], [2, 1, 2]], "nearest_image_Å": 13, "means_over_directions_in_r²SCAN": {"optical_permittivity": 2.4, "static_permittivity": 4.5, "mean_longitudinal_optical_phonon_meV": 124}, "masses_of_one_band_and_valley_in_HSE06": {"electron": {"density_of_states": 0.49, "harmonic_mean": 0.49}, "hole": {"density_of_states": 4.2, "harmonic_mean": 3.0}}}, "notes_on_the_results": {"notes_with_values_in_HSE06_unless_they_name_another_method": ["In Zr_Si–v_O(+2), Zr has left its site.", "This Zr_Si–v_O(+1) lies 0.64 eV above the lowest that was found at that charge, and so is metastable. The level between the two charges' lowest states is at 3.93 eV from the valence band's edge.", "Zr_Si–v_O(+1) is never the lowest charge (a negative U), by at least 0.61 eV: +2 and 0 are equal at 3.32 eV from the valence band's edge.", "In HSE06, DD-r²SCAN, HISS and r²SCAN the charge correction of Zr_Si–v_O(+2) is large or fits poorly, so the level is less sure.", "In HSE06, DD-r²SCAN, HISS and r²SCAN the level stops moving along the line before it reaches the conduction band. An excited state, which an extended curve may follow, or other motions could still take it there, so this doesn't show that electrons are captured slowly.", "In HSE06, DD-r²SCAN, HISS and r²SCAN a curve has a hump between the minima, so the straight line is a poor path, and its barriers, phonon energies and cross-sections may be far off.", "In r²SCAN the bound on the hole's barrier holds only on this straight line. Two parabolas with the mean relaxation energy would cross at under half that height, so a bent path may be far lower.", "A level that involves a strongly relaxed state can depend on the cell. "]}, "run_times": ["HSE06 relaxation and search for lower electronic states in our DFT code, 3 runs (143 atoms): 132 to 693 s each on 32 vCPUs (AMD EPYC, Intel Xeon).", "HSE06 relaxation and search for lower electronic states in our DFT code (143 atoms): 19 s on one H100.", "HSE06 in our DFT code: both charges' relaxations, the points of both curves, and the searches for lower electronic states (143 atoms): 190 s on one H100.", "HSE06 relaxation of the perfect supercell, and band edges in the primitive cell, in our DFT code (144 atoms): 15 s on one H200.", "HSE06 electron–phonon couplings with the band edges in our DFT code (143 atoms): 78 s on one H100.", "DD-r²SCAN in our DFT code: both charges' relaxations, the points of both curves, and the searches for lower electronic states (143 atoms): 249 s on one H100.", "DD-r²SCAN relaxation of the perfect supercell, and band edges in the primitive cell, in our DFT code (144 atoms): 14 s on one H200.", "HISS in our DFT code: both charges' relaxations, the points of both curves, and the searches for lower electronic states (143 atoms): 265 s on one H100.", "HISS relaxation of the perfect supercell, and band edges in the primitive cell, in our DFT code (144 atoms): 24 s on one H200.", "r²SCAN in our DFT code: both charges' relaxations, the points of both curves, and the searches for lower electronic states (143 atoms): 895 s on 32 vCPUs (AMD EPYC 9755).", "r²SCAN relaxation of the perfect supercell, and band edges in the primitive cell, in our DFT code (144 atoms): 10 s on 32 vCPUs (AMD EPYC)."]}